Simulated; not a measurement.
{"title": "SiCl₂ leaving (*Ge)(*GeCl)(*Si)SiCl, with its neighbour's Cl, on Si₀.₅Ge₀.₅(100)-(2×1), with one Cl on each dimer atom", "sort": "elimination of a divalent product", "process": "chemical etching, by neutral molecules or atoms in a vacuum, with no ions, light or solvent", "equation": "(*Ge)(*GeCl)(*Si)SiCl → the surface without it + SiCl₂(g)", "notation": "A star marks an atom that is bound to the rest of the solid, a dot a dangling bond, and (g) one molecule or atom in the gas.", "surface": "Si₀.₅Ge₀.₅(100)-(2×1), with one Cl on each dimer atom.", "series": [{"series": "A surface atom takes its neighbour's end group and leaves with two (the atom's end groups: Cl; the atom's bonds to the solid: 3; the group that moves: Cl)", "what_changes": "the surface and its site", "here": "Si₀.₅Ge₀.₅(100)-(2×1), with one Cl on each dimer atom; site 1; (*Ge)(*GeCl)(*Si)SiCl"}, {"series": "A surface atom takes its neighbour's end group and leaves with two (the surface: Si₀.₅Ge₀.₅(100)-(2×1), with one X on each dimer atom; the site: atom 49, (*Ge)(*GeX)(*Si)SiX; the atom's end groups: X; the atom's bonds to the solid: 3; the group that moves: X)", "what_changes": "the halogen X", "here": "Cl"}], "method": {"slab": "The slab was cut from the bulk crystal, with 7 atomic layers and an H-capped back. The lowest 2 layers and their H are held. For this record DFT relaxed all but the 32 held atoms of the slab's 80 (Ge₂₈Si₂₈H₁₆Cl₈), in a periodic cell of 11.07 by 11.07 Å at 90° (1.22 nm²) that is 25 Å high.", "dft": "Plane-wave PAW DFT, with a cutoff of 510 eV (around which the plane waves fade out), a 2×2 mesh of k-points shifted from Γ by 0.5 and 0.5 of a step, Gaussian smearing of 0.01 eV and a dipole correction. Each gas is one molecule in a box, at the same cutoff. Structures were converged on r²SCAN+rVV10's own forces, to 0.03 eV/Å unless a doubt says otherwise, by our optimiser, in which a learned potential only chooses the next point. Each energy is then a single point with a search for lower electronic states, magnetic ones included. The values in HSE06-D3(BJ), rev-vdW-DF2 and RPBE are such single points on r²SCAN+rVV10's structures, and not those methods' own minima or saddles. RPBE has no dispersion term, so can put a state that dispersion binds, as it does a large adsorbed molecule, far too high.", "search": "Paths were searched with the potential PET-MAD (PET-MAD-S 1.6, learned from r²SCAN without spin), with D3(BJ) added. From 3 choices of reacting atoms it relaxed 99 poses with the bonds half made, tried to climb from 8 of them to saddles, and drove the bonds from 10 other starts, and found 5 paths, repeats included. The choices were of these sorts: directly; with the two other neighbours drawn together; with the giver drawn towards the vacancy. 3 of the lowest paths were then tried in DFT. The record gives the lowest, preferring those without side reactions. Each saddle has a negative curvature in DFT, and was followed down on both sides. A lower path, or another reaction altogether, may exist. Beside those counts, a second search from 25 new starts, with another learned potential, offered DFT no further path. The lowest product was also sought by a second search, from new starts.", "zero_point_terms": "They are harmonic, from the vibrations of 14 atoms at and around the reacting bonds, with all the others held."}, "known_errors": ["Against seven measured activation energies of eliminations from silanes, halodisilanes and germanes in the gas, r²SCAN+rVV10 with zero-point terms was off by 0.18 eV on average (8%), and missed our mark on the changes between like reactions (0.28 eV off, or about 100% of their mean size). On those molecules ωB97M-V (7%) and CCSD(T) (5%) met our marks. Taking SiF₂, SiCl₂, GeCl₂ or GeBr₂ out of a whole dimer on a perfect (100) terrace needed about twice the energy that their measured desorption temperatures imply (2.1 eV or 93% more, for an assumed prefactor of 10¹⁴ per second), which missed our mark, so a real face probably loses them by another route.", "In a random 44 steps with a whole barrier, a harder search from another seed moved that by a mean 0.04 eV (3%), and lowered no highest saddle by over 0.05 eV, but in two it found only a barrier 0.3 or 0.5 eV (5 or 48%) higher. Of eight with a partial or stray path, it lowered one by 1.05 eV (75% of those barriers' mean). Of 11 with no barrier, it gave a saddle in one. ", "Energies are electronic ones, extrapolated to no smearing, with no zero-point, thermal or entropy terms and no spin–orbit coupling. They hold for this slab and coverage, and the slab's size wasn't varied for this case."], "doubts": ["This takes an atom from a perfect terrace, and leaves its neighbour stranded beside the vacancy. On a real face that neighbour can move away, and atoms at steps and defects can leave first, which weren't calculated.", "The alloy is one random arrangement, with each layer half Ge and every dimer Si–Ge, whereas Ge gathers at a real face.", "Some of these results are doubtful; see the notes after them."], "reacting_bonds": {"mechanism_searched": "The reacting Si atom takes Cl from a neighbour to which it's bonded, and parts from all three of its neighbours.", "site_and_mechanism": "with the two other neighbours drawn together", "bonds_to_form": ["Si49–Cl76"], "bonds_to_break": ["Ge52–Cl76", "Si49–Ge41", "Si49–Si42", "Si49–Ge52"], "pairs_that_the_search_drew_together": ["Ge41–Si42"]}, "outcome": "One saddle was found on the path. After that the new bonds are made, but what leaves had to be dragged off, and fell back when it was let go, so the path's end is no minimum. The path's end lies 0.88 eV above the saddle, so the whole step needs more than its barrier. The step's largest rise is from the surface before the step to the products apart.", "values": [{"quantity": "barrier, for a part of the step", "definition": "The energy of the saddle less that of the surface before the step.", "eV": {"r²SCAN+rVV10": 3.27, "HSE06-D3(BJ)": 3.32, "rev-vdW-DF2": 2.67, "RPBE": 2.8}, "agreement": "The slab's 3 methods with dispersion span 0.65 eV, or 20% of r²SCAN+rVV10's value.", "zero_point_term_to_add_eV": {"r²SCAN+rVV10": -0.07}}, {"quantity": "largest rise, with further reactions", "definition": "Each method's own largest rise from one state to a later one, between the reactants and the products, among the states that it calculated. In r²SCAN+rVV10 it's from the surface before the step to the products apart. It isn't that of the equation as written, since other bonds have changed too (in the surface after the step, Ge44–Ge52 and Ge45–Ge52 parted).", "eV": {"r²SCAN+rVV10": 4.35, "HSE06-D3(BJ)": 4.55, "rev-vdW-DF2": 3.44, "RPBE": 2.8}, "agreement": "The slab's 3 methods with dispersion span 1.11 eV, or 26% of r²SCAN+rVV10's value.", "zero_point_term_to_add_eV": {"r²SCAN+rVV10": -0.09}}, {"quantity": "reaction energy, with further reactions", "definition": "The energy of the products apart less that of the surface before the step. It's negative where the step releases energy. The surface after is the lowest of 3 relaxed forms. It isn't that of the equation as written, since other bonds have changed too (in the surface after the step, Ge44–Ge52 and Ge45–Ge52 parted).", "eV": {"r²SCAN+rVV10": 4.35, "HSE06-D3(BJ)": 4.55, "rev-vdW-DF2": 3.44, "RPBE": 2.61}, "agreement": "The slab's 3 methods with dispersion agree on the sign, and span 1.11 eV, or 26% of r²SCAN+rVV10's value. RPBE, without dispersion, has the same sign as r²SCAN+rVV10.", "zero_point_term_to_add_eV": {"r²SCAN+rVV10": -0.09}}, {"quantity": "reaction energy to the lowest product found", "definition": "The same equation's energy, to the lowest product of a separate search over sites and conformers, which a learned potential proposed and DFT relaxed. No path to that product was calculated. This case's series take this value. Its route or site: directly. In it Ge41 is bonded to Ge36, Ge33 and Ge56; Si42 is bonded to Si37, Si34 and Ge50; Ge52 is bonded to Ge44 and Ge45.", "eV": {"r²SCAN+rVV10": 4.48, "HSE06-D3(BJ)": 4.65, "rev-vdW-DF2": 3.58, "RPBE": 2.78}, "agreement": "The slab's 3 methods with dispersion agree on the sign, and span 1.07 eV, or 24% of r²SCAN+rVV10's value. RPBE, without dispersion, has the same sign as r²SCAN+rVV10."}], "notes": ["Where two minima follow each other on the path, the saddle between them wasn't located. They can differ in conformation or in bonding.", "No rate is given, since the barrier or the vibrations that were calculated don't support one."], "states": {"about": "All of these are r²SCAN+rVV10's, unless a key names another method. An atom's number is its place in the cell, and a bonded neighbour is any atom within about 1.3 times the sum of the covalent radii, which at a saddle can be a mere contact. Energies count from the surface before the step, with any arriving gas far away. An imaginary wavenumber is from DFT's curvature along a direction that the optimiser's model gave, so its size is a lower limit. Bader's charges are left out where their basins were doubtful, and on a slab with covalent bonds between like atoms, where their signs can mislead. Löwdin's are on another scale, and are too positive by the electrons that their orbitals miss, as their mean shows. A slab's gap and edges are those of the whole thin slab at its k-points, surface states and underside included, so they aren't the material's own. Those points omit Γ, so they can overstate even the slab's gap, and serve only to compare states. Where a molecule has no bound empty level, its LUMO is a state of its box. The dipole is the whole cell's, and is positive where its positive end is on top.", "in_order": [{"state": "the surface before the step", "is": "a minimum", "energy_eV": 0.0, "lengths_Å": {"Si49–Cl76": 3.78, "Ge52–Cl76": 2.16, "Si49–Ge41": 2.39, "Si49–Si42": 2.36, "Si49–Ge52": 2.47, "Ge41–Si42": 3.89}, "bonded_neighbours_Å": {"Ge41": "Si49 2.39, Ge36 2.44, Ge56 2.44, Ge33 2.44", "Si42": "Si49 2.36, Si37 2.36, Si34 2.38, Ge50 2.41", "Si49": "Cl73 2.05, Si42 2.36, Ge41 2.39, Ge52 2.47", "Ge52": "Cl76 2.16, Ge44 2.44, Ge45 2.45, Si49 2.47", "Cl76": "Ge52 2.16"}, "loewdin_charges_e": {"Ge41": -0.03, "Si42": 0.01, "Si49": 0.42, "Ge52": 0.29, "Cl76": -0.22, "mean of all atoms": 0.04}, "gap_eV": {"r²SCAN+rVV10": 1.48, "HSE06-D3(BJ)": 1.89}, "band_edges_from_the_vacuum_eV": {"r²SCAN+rVV10": {"highest_filled": -6.31, "lowest_empty": -4.84}, "HSE06-D3(BJ)": {"highest_filled": -6.61, "lowest_empty": -4.72}}, "dipole_e_Å": -0.9}, {"state": "the path's start", "is": "a minimum", "energy_eV": 0.0, "lengths_Å": {"Si49–Cl76": 3.78, "Ge52–Cl76": 2.16, "Si49–Ge41": 2.39, "Si49–Si42": 2.36, "Si49–Ge52": 2.47, "Ge41–Si42": 3.89}}, {"state": "the saddle", "is": "a saddle", "energy_eV": 3.27, "lengths_Å": {"Si49–Cl76": 2.46, "Ge52–Cl76": 2.36, "Si49–Ge41": 3.91, "Si49–Si42": 3.36, "Si49–Ge52": 2.39, "Ge41–Si42": 3.19}, "angles_deg": {"Ge52–Cl76–Si49": 60, "Ge41–Si49–Cl76": 117, "Si42–Si49–Cl76": 136, "Ge52–Si49–Cl76": 58}, "imaginary_wavenumber_per_cm": 61, "bonded_neighbours_Å": {"Ge41": "Ge36 2.45, Ge33 2.47, Ge56 2.57", "Si42": "Si37 2.38, Si34 2.39, Ge50 2.49", "Si49": "Cl73 2.08, Cl76 2.46, Ge52 2.39", "Ge52": "Cl76 2.36, Si49 2.39, Ge44 2.41, Ge45 2.43", "Cl76": "Ge52 2.36, Si49 2.46"}, "loewdin_charges_e": {"Ge41": 0.02, "Si42": 0.03, "Si49": 0.41, "Ge52": 0.18, "Cl76": -0.15, "mean of all atoms": 0.04}, "gap_eV": {"r²SCAN+rVV10": 0.59, "HSE06-D3(BJ)": 0.9}, "dipole_e_Å": -0.83}, {"state": "intermediate 1", "is": "a minimum", "energy_eV": 3.21, "lengths_Å": {"Si49–Cl76": 2.39, "Ge52–Cl76": 2.37, "Si49–Ge41": 4.56, "Si49–Si42": 4.26, "Si49–Ge52": 2.47, "Ge41–Si42": 3.15}}, {"state": "the path's end", "is": "no minimum, but the point to which the atoms were dragged", "energy_eV": 4.16, "lengths_Å": {"Si49–Cl76": 2.1, "Ge52–Cl76": 3.91, "Si49–Ge41": 5.95, "Si49–Si42": 5.82, "Si49–Ge52": 3.77, "Ge41–Si42": 3.18}}, {"state": "the surface after the step", "is": "a minimum", "lengths_Å": {"Ge41–Si42": 3.7}, "bonded_neighbours_Å": {"Ge41": "Ge33 2.44, Ge56 2.44, Ge36 2.47, Ge52 2.48", "Si42": "Si34 2.37, Si37 2.38, Ge50 2.40, Ge52 2.45", "Ge52": "Si42 2.45, Ge41 2.48"}, "loewdin_charges_e": {"Ge41": -0.02, "Si42": 0.02, "Ge52": 0.16, "mean of all atoms": 0.04}, "gap_eV": {"r²SCAN+rVV10": 0.56, "HSE06-D3(BJ)": 0.87}, "band_edges_from_the_vacuum_eV": {"r²SCAN+rVV10": {"highest_filled": -6.22, "lowest_empty": -5.66}, "HSE06-D3(BJ)": {"highest_filled": -6.44, "lowest_empty": -5.58}}, "dipole_e_Å": -0.8, "other_bonds_since_the_reactants": "Ge41–Ge52 and Si42–Ge52 formed, and Ge44–Ge52 and Ge45–Ge52 parted"}, {"state": "the leaving gas", "is": "a molecule of SiCl₂", "lengths_Å": {"Si49–Cl76": 2.08}, "bonded_neighbours_Å": {"Si49": "Cl76 2.08, Cl73 2.08", "Cl76": "Si49 2.08"}, "loewdin_charges_e": {"Si49": 0.6, "Cl76": -0.2, "mean of all atoms": 0.06}, "homo_lumo_gap_eV": {"r²SCAN+rVV10": 3.3, "HSE06-D3(BJ)": 4.12}}]}, "structures": {"about": "Positions in Å of the reacting groups and the atoms that hold them, with the vacuum along +z. The minima and saddles are r²SCAN+rVV10's. The slab is periodic in its plane, so two bonded atoms may be printed a cell apart.", "the path's start": "Ge33 2.73 5.49 12.59; Si34 5.54 8.31 12.63; Ge36 5.54 2.77 12.37; Si37 8.28 5.54 12.38; Ge41 4.21 4.09 13.93; Si42 6.97 6.84 13.85; Ge44 6.83 1.42 13.93; Ge45 9.65 4.23 13.86; Si49 6.03 5.09 15.12; Ge50 8.81 7.77 15.09; Ge52 7.76 3.33 15.13; Ge56 3.27 2.18 15.11; Cl73 5.54 5.62 17.03; Cl76 8.27 2.86 17.18", "the saddle": "Ge33 2.76 5.50 12.61; Si34 5.52 8.28 12.64; Ge36 5.57 2.82 12.41; Si37 8.22 5.51 12.42; Ge41 4.50 4.38 13.96; Si42 6.74 6.65 13.89; Ge44 6.83 1.31 13.89; Ge45 9.67 4.18 13.84; Si49 7.27 4.85 16.68; Ge50 8.66 7.70 15.06; Ge52 7.82 3.17 15.06; Ge56 3.37 2.36 15.09; Cl73 5.49 4.29 17.58; Cl76 8.61 2.87 17.26", "the surface after the step": "Ge33 2.72 5.48 12.58; Si34 5.54 8.32 12.62; Ge36 5.59 2.83 12.40; Si37 8.23 5.49 12.39; Ge41 4.26 4.21 13.97; Si42 6.89 6.80 13.85; Ge44 7.09 1.66 13.93; Ge45 9.40 3.98 13.88; Ge50 8.76 7.73 15.04; Ge52 6.22 4.94 15.30; Ge56 3.32 2.24 15.06"}, "notes_on_the_results": {"doubts": ["By the surface after the step, Ge44–Ge52 and Ge45–Ge52 parted too. The equation doesn't show that, and the energies include it.", "Another proposed path, which might be lower, came to nothing in DFT. What was to leave only moved into another bond."]}, "run_times": ["search for the step's paths with the learned potential PET-MAD and D3(BJ) (80 atoms): 1,867 s on 16 vCPUs (AMD EPYC).", "starts for a second search with the learned potential PET-MAD and D3(BJ) (80 atoms): 244 s on 8 vCPUs (AMD EPYC).", "searches for saddles and their ends with a learned potential, and not DFT (80 atoms): 71 s on one shared H100.", "r²SCAN+rVV10 relaxation, with the learned potential PET-MAD choosing the steps, 6 runs (77 to 80 atoms): 36 to 312 s each on 16 vCPUs (AMD EPYC, Intel Xeon, Intel Xeon 6975P-C).", "r²SCAN+rVV10 single point, with a search for lower electronic states, 11 runs (77 to 80 atoms): 76 to 326 s each on 16 vCPUs (AMD EPYC, AMD EPYC 9755, Intel Xeon).", "r²SCAN+rVV10 search for saddles and their ends in the DFT code, with the learned potential PET-MAD choosing the steps (80 atoms): 23,196 s on 16 vCPUs (Intel Xeon).", "search for the lowest product with the learned potential PET-MAD and D3(BJ) (80 atoms): 144 s on 16 vCPUs (AMD EPYC).", "first guesses at the step's saddles with the learned potential PET-MAD and D3(BJ) (80 atoms): 265 s on 16 vCPUs (AMD EPYC).", "relaxations with a learned potential, and not DFT (77 atoms): 8 s on one shared H100.", "checks of the proposed structures with the learned potential PET-MAD and D3(BJ) (80 atoms): 19 s on 8 vCPUs (AMD EPYC).", "r²SCAN+rVV10 relaxation of a molecule in the DFT code, with the learned potential PET-MAD choosing the steps (3 atoms): 25 s on 8 vCPUs (AMD EPYC 9755).", "r²SCAN+rVV10 single point of a molecule in the DFT code, with a search for lower electronic states (3 atoms): 46 s on 8 vCPUs (AMD EPYC 9755).", "rev-vdW-DF2 single point, with a search for lower electronic states, 2 runs (77 to 80 atoms): 76 to 104 s each on 16 vCPUs (AMD EPYC, Intel Xeon).", "RPBE single point, with a search for lower electronic states, 2 runs (77 to 80 atoms): 56 to 98 s each on 16 vCPUs (AMD EPYC).", "HSE06-D3(BJ) single point, with a search for lower electronic states (77 atoms): 661 s on 16 vCPUs (Intel Xeon).", "rev-vdW-DF2 single point of a molecule in the DFT code, with a search for lower electronic states (3 atoms): 27 s on 8 vCPUs (Intel Xeon).", "RPBE single point of a molecule in the DFT code, with a search for lower electronic states (3 atoms): 10 s on 8 vCPUs (Intel Xeon).", "HSE06-D3(BJ) single point of a molecule in the DFT code, with a search for lower electronic states (3 atoms): 28 s on 8 vCPUs (Intel Xeon).", "HSE06-D3(BJ) single point, with a search for lower electronic states (80 atoms): 16 s on one H200.", "rev-vdW-DF2 single points on 2 structures in the DFT code, with a search for lower electronic states (80 atoms): 139 s on 16 vCPUs (AMD EPYC).", "RPBE single points on 2 structures in the DFT code, with a search for lower electronic states (80 atoms): 304 s on 16 vCPUs (Intel Xeon).", "HSE06-D3(BJ) single points on 2 structures in the DFT code, with a search for lower electronic states (80 atoms): 841 s on 16 vCPUs (Intel Xeon).", "r²SCAN+rVV10 force constants by finite differences in the DFT code, 3 runs (77 to 80 atoms): 705 to 1,745 s each on 16 vCPUs (AMD EPYC, Intel Xeon).", "r²SCAN+rVV10 force constants by finite differences in the DFT code (3 atoms): 79 s on 8 vCPUs (Intel Xeon)."]}